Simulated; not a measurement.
{"formula": "CuAlO2", "space_group": "P6_3/mmc", "property": "lattice thermal conductivity", "of": {"temperature_K": 600}, "method": {"name": "the phonons' Boltzmann equation with three-phonon, four-phonon and isotope scattering, and wave-like tunnelling between branches, on forces from r²SCAN", "program": "The DFT code, phono3py 4.13 and FourPhonon 1.3, with our own scripts for the force constants", "known_error": "In our test of r²SCAN near 300 K on 7 crystals with such strongly damped phonons, it was typically a factor of 1.4 from the measured value, and mostly too low."}, "notes": ["The crystal is taken as perfectly ordered, and any mixing of its elements on one kind of site, as in a solid solution, would usually lower the conductivity, and greatly if their masses differ widely.", "The conductivity is a mean over directions, for the perfect lattice as it is at 0 K, whether or not that survives to this temperature.", "The force constants were fitted to the forces in 78 randomly displaced supercells, with Born charges found by perturbation theory with r²SCAN.", "The strongest bonds set the cubic forces' share, which says little of a loosely held atom.", "The carriers' medians are weighted by the heat that each mode carries, and that of the free path needn't be the product of the other two. These medians follow whichever modes still carry the heat, so more scattering can raise them.", "Branches are counted from the lowest at each wavevector.", "The phonons' mesh has 1,445 wavevectors, and a listed mode's share of the heat is that of all its equivalent wavevectors together. The modes nearest Γ also stand for the longer waves that the mesh misses, so their shares, and those of the lowest frequencies, depend on the mesh.", "Tunnelling between branches is in the conductivity, and is left out of the shares of the heat and of the medians. Tunnelling isn't calculated again for any figure in grains, with one isotope or without four-phonon scattering.", "The grains' walls are taken to scatter every phonon.", "Wavevectors q are in the reciprocal axes of the conventional cell.", "The remaining notes are on the crystal's structure and ground state.", "r²SCAN puts Cu's and Ag's filled d levels too high, so such a compound's gap is typically 0.8 to 1.5 eV too narrow, and can close."], "caution": "Some of these results are doubtful; see the notes after them.", "values": {"conductivity_W_per_m_K": 26, "conductivity_by_axis_W_per_m_K": {"a": 24, "b": 24, "c": 30}, "isotopically_pure_conductivity_W_per_m_K": 26, "conductivity_in_100_nm_grains_W_per_m_K": 17, "lattice_thermal_diffusivity_mm2_per_s": 6.9, "isochoric_heat_capacity_MJ_per_m3_K": 3.79, "heat_carriers": {"median_free_path_nm": 22, "median_speed_km_per_s": 4.9, "median_lifetime_ps": 3.6, "percent_of_heat_capacity_that_carries_half_the_heat": 2.6}, "frequency_below_which_heat_is_carried_cm-1": {"50%": 161, "90%": 436}, "percent_of_heat_by_frequency_cm-1": {"0 to 50": 13, "50 to 100": 26, "100 to 150": 8, "150 to 200": 12, "200 to 250": 10, "250 to 300": 6, "300 to 350": 5, "350 to 400": 6, "400 to 450": 5, "450 to 500": 4, "over 500": 4}, "percent_of_heat_by_branch": {"1": 14, "2": 12, "3": 11, "4": 2, "5": 11, "6": 7, "7 to 24": 43}, "modes_that_carry_the_most_heat": [{"branch": 3, "at": "q = (1/17, 0, 1/5)", "equivalent_wavevectors": 12, "frequency_cm-1": 74, "speed_km_per_s": 8.2, "lifetime_ps": 29, "percent_of_heat": 5.2}, {"branch": 1, "at": "q = (1/17, 0, 0)", "equivalent_wavevectors": 6, "frequency_cm-1": 24, "speed_km_per_s": 3.1, "lifetime_ps": 230, "percent_of_heat": 3.8}, {"branch": 1, "at": "q = (0, 0, 1/5)", "equivalent_wavevectors": 2, "frequency_cm-1": 18, "speed_km_per_s": 3.0, "lifetime_ps": 670, "percent_of_heat": 2.5}, {"branch": 2, "at": "q = (0, 0, 1/5)", "equivalent_wavevectors": 2, "frequency_cm-1": 18, "speed_km_per_s": 3.0, "lifetime_ps": 670, "percent_of_heat": 2.5}, {"branch": 2, "at": "q = (1/17, 0, 1/5)", "equivalent_wavevectors": 12, "frequency_cm-1": 54, "speed_km_per_s": 4.9, "lifetime_ps": 33, "percent_of_heat": 2.1}, {"branch": 2, "at": "q = (1/17, 1/17, 1/5)", "equivalent_wavevectors": 12, "frequency_cm-1": 68, "speed_km_per_s": 5.8, "lifetime_ps": 26, "percent_of_heat": 1.9}, {"branch": 3, "at": "q = (0, 0, 1/5)", "equivalent_wavevectors": 2, "frequency_cm-1": 64, "speed_km_per_s": 11, "lifetime_ps": 39, "percent_of_heat": 1.8}, {"branch": 5, "at": "q = (1/17, 0, 2/5)", "equivalent_wavevectors": 12, "frequency_cm-1": 129, "speed_km_per_s": 9.8, "lifetime_ps": 9.0, "percent_of_heat": 1.7}], "heat_capacity_weighted_anharmonic_linewidth_percent_of_frequency": 4.2, "that_linewidth_without_four_phonon_scattering_percent": 1.2, "cubic_forces_at_classical_thermal_displacements_percent_of_harmonic": 20, "four_phonon_percent_of_heat_carrying_phonons_scattering": 12, "tunnelling_percent_of_conductivity": 2}, "structure": {"cell": {"a": 2.845, "c": 11.295}, "sites": [["Cu", "2c", "1/3", "2/3", 0.25], ["Al", "2a", 0, 0, 0], ["O", "4f", "1/3", "2/3", 0.0853]], "relaxed_in": "r²SCAN", "starting_structure": "a measured one from the Crystallography Open Database"}, "ground_state": {"method": "r²SCAN", "program": "dft", "energy_above_hull_meV_per_atom": 0, "magnetic_order": "none"}, "notes_on_the_results": {"notes": ["The conductivity would be 18% higher without four-phonon scattering, and 2% lower in the relaxation-time approximation.", "Our own correction for the longest sound waves, which phono3py's mesh samples poorly, gives 8% of the conductivity.", "At 600 K its phonons are strongly damped. Heat then also shifts their frequencies, which is left out, and can change the value by a third or more.", "A separate calculation of its harmonic spectrum, by frozen waves, found no imaginary mode at its own wavevectors."]}, "run_times": {"this_property": ["Drawing of randomly displaced supercells: 1 s on 4 vCPUs (Intel Xeon).", "r²SCAN single point, 80 runs: from 7 s (24 atoms, 18 k-points) to 38 s (40 atoms, 10 k-points) on 4 vCPUs (AMD EPYC), summing to 23 min.", "r²SCAN single point, 2 runs (40 atoms, 24 k-points): 10 to 13 s each on 16 vCPUs (AMD EPYC).", "r²SCAN DFPT permittivity and Born charges with their ground state (8 atoms, 300 k-points, 400-point k-mesh for the field's response in a reduced basis): 2.3 min on 4 vCPUs (AMD EPYC).", "phono3py and FourPhonon, phonon Boltzmann transport with three-phonon scattering and randomly sampled four-phonon processes, after a fit of force constants to given forces (8 atoms, 1,445 three-phonon q-points): 4.4 min on 16 vCPUs (AMD EPYC).", "Together these used 3.0 vCPU-hours."]}}